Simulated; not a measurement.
{"series": "Guests making the same hops into vacancies of amorphous Ru₃₇Ta₃₇N₂₆, in which only the guest changes", "guest": "Bi", "host": "amorphous Ru₃₇Ta₃₇N₂₆", "what": "One Bi atom on a site of Ru or Ta, hopping into a vacancy of that site's element beside it. A real glass needn't diffuse by vacancies, which can close up, above all when it's warm.", "method": "Plane-wave PAW DFT in our DFT code, in neutral cells at the host's own lattice, with a Gaussian smearing of 0.1 eV and no vibrational terms. r²SCAN relaxed the atoms to about 0.025 eV/Å, and ran climbing-image elastic bands to 0.06, at the one k-point (¼, ¼, ¼) and without the program's default test that a top has only one unstable direction. Its energies are single points with a search for lower electronic states, on a shifted 2×2×2 mesh, with a smooth cutoff centred on 510 eV, and are extrapolated to no smearing. PBEsol and RPBE have the same structures, scaled to the host's volume in that functional, with no relaxation or search of their own, so a very low barrier can come out negative. They start from r²SCAN's state, or for a foreign guest from V to Ni afresh, with a moment on it.", "search": "The learned potential PET-MAD-S 1.6 tried 24 random vacancies, each with up to three of its nearest like atoms. 21 stayed open at both ends of a hop with a barrier, and each took its easiest such hop. r²SCAN ran 12 of them for the host's own atom, and these are among those that it confirmed. So they aren't a fair sample of all its sites, and probably favour that atom over a guest. A guest starts from that atom's band. The potential also relaxed three bowed paths for it, and r²SCAN ran the lowest that went another way, if that was about as low. Other neighbours' hops, and the vacancy's way back round the guest, weren't tried.", "definitions": "The substitution energy is that of exchanging a host atom for the guest, with both elements as reservoirs. It and the binding count from any lower state to which the host relaxed once its atom was put back (host_settled_by_eV). A vacancy's formation energy is against its own element too. The binding is positive where the guest makes the vacancy cheaper to form. The barrier is the path's top over its start. The activation over the host's own atom is the guest's barrier, less that atom's on the same hop and less the binding. An element's reference is its crystal, relaxed in each functional: rhombohedral Bi; hexagonal close-packed Ru; body-centred cubic Ta. A rate is (kT/h) exp(−barrier/kT), with that prefactor assumed, for a guest that is already at the start. It ignores the hop back, and so is no rate of diffusion. Neighbours lie within 0.45 Å of the sum of the two covalent radii. Charges and volumes are Bader's, and are null where the program warned of unstable basins at or beside the guest, and for Be, whose charges proved erratic. Moments are Hirshfeld's, and in a host that is otherwise no magnet a small one on the cell alone may be an artefact. atoms_near lists those within 3.6 Å of the guest, by their x, y and z from it in Å. band is at the one k-point, and gives each image's distance of the guest from its start in Å, and its energy in eV. Of the other bands, an unfinished one was usually stopped as too high, so its top is no saddle, and one to no well ends under 0.05 eV below its top. band's_warnings are the program's own codes. estimated_change_at_a_relaxed_volume_eV comes from the pressures and the bulk modulus, and isn't included in any value.", "lab_check": "This sort of host hasn't been checked. In metallic glasses, changes between guests in the main method's mean activation over the host's own atom missed those in measured activation energies of diffusion by 105% of their size.", "known_errors": "Sites differ, and one guest's barriers in one host scatter by a median 60% of their mean. A missed path leaves a barrier too high. Twice as many bowed paths from another seed moved 48 barriers by a mean of 0.000 eV (0.0% of their mean size). Going from the one k-point to the mesh moved 1309 barriers of voids and vacancies by a mean of 0.05 eV (5% of their mean size), and a 3×3×3 mesh then moved 16 voids' barriers by a mean of 0.02 eV (1% of their mean size). VASP's r²SCAN, on the same structures, differed from 23 barriers by a mean of 0.005 eV (0.5% of their mean size). The test of a top's order left 13 voids' barriers unchanged, 12 of them in metallic glasses. Three more, in trial cells of nitrides, gave no comparison, as the repeat found a lower start. No larger cell was tried.", "the_host": {"cells": "3 periodic cells with no surface, chosen from four or five for a low energy and no strong Bragg peak, though so small a cell can be partly ordered or demixed. Learned potentials quenched them from the melt (NEP89, under 1 GPa, at about 40 and 100 K/ps), with springs to keep hot anions from pairing. The learned PET-MAD-S 1.6 annealed each briefly and kept whichever of 540 or more local disturbances, swaps of unlike atoms among them, lowered it, and r²SCAN relaxed it to about zero stress. Such a glass can still settle further, and a deposited film can be more porous, less pure or crystalline.", "atoms_in_a_cell": {"N": 28, "Ru": 40, "Ta": 40}, "in_r²SCAN_without_spin": {"density_g_cm3": 13.24, "one_cell's_rough_bulk_modulus_GPa": 230, "states_at_the_Fermi_level_per_eV_and_atom": 0.48, "mean_Bader_charges_e": {"N": -1.59, "Ru": -0.57, "Ta": 1.68}}}, "over_the_hops": {"on_Ru_sites": {"substitution_energy_eV": {"count": 2, "mean": {"r²SCAN": 1.93, "PBEsol": 1.62, "RPBE": 1.86}, "r²SCAN's_range": [1.66, 2.2], "r²SCAN's_standard_error": 0.27, "methods'_agreement_beyond_0.05_eV": {"on_each_member's_sign": {"agree": 2, "disagree": 0}, "on_each_pair's_order": {"agree": 1, "disagree": 0}}}, "binding_to_the_vacancy_eV": {"count": 1, "mean": {"r²SCAN": 0.05, "PBEsol": 0.11, "RPBE": 0.12}, "methods'_agreement_beyond_0.05_eV": {"on_each_member's_sign": {"agree": 1, "disagree": 0}}}, "barrier_eV": null, "activation_over_the_host's_own_atom_eV": null}, "on_Ta_sites": {"substitution_energy_eV": {"count": 2, "mean": {"r²SCAN": 3.29, "PBEsol": 3.17, "RPBE": 3.15}, "r²SCAN's_range": [3.01, 3.58], "r²SCAN's_standard_error": 0.28, "methods'_agreement_beyond_0.05_eV": {"on_each_member's_sign": {"agree": 2, "disagree": 0}, "on_each_pair's_order": {"agree": 1, "disagree": 0}}}, "binding_to_the_vacancy_eV": {"count": 2, "mean": {"r²SCAN": 0.32, "PBEsol": 0.41, "RPBE": 0.4}, "r²SCAN's_range": [0.14, 0.5], "r²SCAN's_standard_error": 0.18, "methods'_agreement_beyond_0.05_eV": {"on_each_member's_sign": {"agree": 2, "disagree": 0}, "on_each_pair's_order": {"agree": 1, "disagree": 0}}}, "barrier_eV": {"count": 2, "mean": {"r²SCAN": 0.77, "PBEsol": 0.89, "RPBE": 0.65}, "r²SCAN's_range": [0.65, 0.9], "r²SCAN's_standard_error": 0.13, "methods'_agreement_beyond_0.05_eV": {"on_each_member's_sign": {"agree": 2, "disagree": 0}, "on_each_pair's_order": {"agree": 1, "disagree": 0}}}, "activation_over_the_host's_own_atom_eV": {"count": 2, "mean": {"r²SCAN": -1.05, "PBEsol": -1.07, "RPBE": -1.25}, "r²SCAN's_range": [-1.14, -0.96], "r²SCAN's_standard_error": 0.09, "methods'_agreement_beyond_0.05_eV": {"on_each_member's_sign": {"agree": 2, "disagree": 0}, "on_each_pair's_order": {"agree": 0, "disagree": 1}}}}}, "hops": [{"hop": 1, "cell": 1, "between_sites_of": "Ru", "no_barrier": "From both sites the guest relaxed to within 1 Å of one place, so it makes no hop between them.", "no_binding": "The guest's places with and without the vacancy are 1.9 Å apart, so the difference between two sites would count as binding.", "doubts": ["At the start, the guest lies over 1 Å from its place in the hop of the host's own atom."], "substitution_energy_eV": {"r²SCAN": 2.2, "PBEsol": 1.89, "RPBE": 2.13}, "barrier_of_the_host's_own_atom_eV": {"r²SCAN": 0.83, "PBEsol": 0.74, "RPBE": 0.73}, "vacancy's_formation_energy_with_no_guest_eV": {"PBEsol": 1.61, "RPBE": 1.44}, "in_r²SCAN": {"with_no_vacancy": {"distance_from_the_site_Å": 0.1, "neighbours": {"Ru": {"count": 8, "shortest_Å": 2.59, "mean_Å": 2.9}, "Ta": {"count": 5, "shortest_Å": 2.83, "mean_Å": 3.01}}, "charge_e": -0.08, "volume_Å³": 19.2, "moment_μB": 0.0}, "at_the_start": {"neighbours": {"Ru": {"count": 5, "shortest_Å": 2.64, "mean_Å": 2.88}, "Ta": {"count": 6, "shortest_Å": 2.81, "mean_Å": 3.2}}, "charge_e": -0.04, "volume_Å³": 22.5, "moment_μB": 0.0, "atoms_near": "Ru -1.65 -1.99 -0.54; Ru -1.46 -0.45 2.22; Ta 1.24 2.50 -0.33; Ru 1.93 0.01 -2.07; Ru 0.01 -2.60 1.68; Ru 0.03 2.51 1.88; Ta 2.24 -2.27 -0.19; Ta 0.28 -1.79 -2.68; Ta -0.35 1.35 -2.95; Ta 2.25 -0.59 2.32; Ta -3.38 0.07 0.42; Ru 3.38 0.41 0.22"}}}, {"hop": 2, "cell": 1, "between_sites_of": "Ta", "barrier_eV": {"r²SCAN": 0.65, "PBEsol": 0.74, "RPBE": 0.55}, "end_over_start_eV": {"r²SCAN": -0.21, "PBEsol": -0.43, "RPBE": -0.2}, "substitution_energy_eV": {"r²SCAN": 3.58, "PBEsol": 3.51, "RPBE": 3.45}, "binding_to_the_vacancy_eV": {"r²SCAN": 0.14, "PBEsol": 0.17, "RPBE": 0.29}, "activation_over_the_host's_own_atom_eV": {"r²SCAN": -0.96, "PBEsol": -0.87, "RPBE": -1.32}, "barrier_of_the_host's_own_atom_eV": {"r²SCAN": 1.47, "PBEsol": 1.43, "RPBE": 1.57}, "vacancy's_formation_energy_with_no_guest_eV": {"r²SCAN": 2.0, "PBEsol": 2.26, "RPBE": 1.8}, "log10_of_the_hop's_rate_per_s": {"100 °C": {"r²SCAN": 4.2, "PBEsol": 2.9, "RPBE": 5.5, "spread": 2.6}, "400 °C": {"r²SCAN": 8.3, "PBEsol": 7.6, "RPBE": 9.1, "spread": 1.5}}, "in_r²SCAN": {"with_no_vacancy": {"distance_from_the_site_Å": 1.0, "neighbours": {"N": {"count": 1, "shortest_Å": 2.6, "mean_Å": 2.6}, "Ru": {"count": 5, "shortest_Å": 2.61, "mean_Å": 2.85}, "Ta": {"count": 5, "shortest_Å": 2.74, "mean_Å": 2.95}}, "charge_e": -0.09, "volume_Å³": 19.8, "moment_μB": 0.0}, "at_the_start": {"neighbours": {"N": {"count": 1, "shortest_Å": 2.49, "mean_Å": 2.49}, "Ru": {"count": 5, "shortest_Å": 2.6, "mean_Å": 2.85}, "Ta": {"count": 6, "shortest_Å": 2.9, "mean_Å": 3.13}}, "charge_e": 0.33, "volume_Å³": 19.6, "moment_μB": 0.0, "atoms_near": "N -1.58 -1.87 -0.42; Ru 0.04 2.60 0.09; Ru 1.38 -0.64 -2.28; Ru 1.07 -1.45 2.23; Ta 2.69 1.07 -0.26; N -2.24 1.21 -1.41; N 0.87 -2.75 0.51; Ru -0.55 1.55 -2.53; Ru 1.39 1.66 2.12; Ta -2.47 1.76 0.55; Ta -0.05 -2.74 -1.45; Ta -0.80 0.23 3.04; Ta 2.68 -1.85 -0.06; Ta -1.18 -2.65 1.49; N -2.27 -0.86 2.20"}, "at_the_top": {"neighbours": {"N": {"count": 1, "shortest_Å": 2.55, "mean_Å": 2.55}, "Ru": {"count": 5, "shortest_Å": 2.59, "mean_Å": 2.9}, "Ta": {"count": 3, "shortest_Å": 3.13, "mean_Å": 3.29}}, "charge_e": 0.51, "volume_Å³": 22.2, "moment_μB": 0.0, "atoms_near": "N -1.26 -1.93 1.09; Ru 1.76 -1.60 -1.01; Ru 0.30 2.22 1.30; Ru 0.03 2.00 -1.79; N -2.34 1.32 0.38; Ta 2.79 0.74 1.19; Ta 0.07 -3.19 0.16; Ru 1.45 0.29 -2.93; Ru 2.53 1.91 -1.13; Ta -2.34 1.30 2.34"}, "moving_most_across_the_top": "N, 2.7 Å from the guest", "at_the_end": {"neighbours": {"Ru": {"count": 6, "shortest_Å": 2.57, "mean_Å": 2.89}, "Ta": {"count": 5, "shortest_Å": 3.18, "mean_Å": 3.33}}, "charge_e": 0.37, "volume_Å³": 21.2, "moment_μB": 0.0}, "jump_Å": 3.07, "neighbours_left_behind": 9, "other_atoms_that_moved_over_1_Å": ["Ru 1.1"], "band": [[0.0, 0.0], [0.1, 0.32], [0.4, 0.38], [0.7, 0.34], [1.3, 0.25], [1.3, 0.49], [1.4, 0.58], [1.5, 0.33], [1.9, 0.44], [2.7, -0.05], [3.1, -0.25]], "moved_with_spin": false, "rise_in_the_cell's_pressure_from_start_to_top_GPa": 1.32, "estimated_change_at_a_relaxed_volume_eV": {"barrier": -0.04}}}, {"hop": 3, "cell": 2, "between_sites_of": "Ta", "doubts": ["Some of these results are doubtful; see the notes after them."], "barrier_eV": {"r²SCAN": 0.9, "PBEsol": 1.05, "RPBE": 0.75}, "end_over_start_eV": {"r²SCAN": 0.35, "PBEsol": 0.42, "RPBE": 0.15}, "substitution_energy_eV": {"r²SCAN": 3.01, "PBEsol": 2.82, "RPBE": 2.85}, "binding_to_the_vacancy_eV": {"r²SCAN": 0.5, "PBEsol": 0.65, "RPBE": 0.5}, "activation_over_the_host's_own_atom_eV": {"r²SCAN": -1.14, "PBEsol": -1.28, "RPBE": -1.18}, "barrier_of_the_host's_own_atom_eV": {"r²SCAN": 1.54, "PBEsol": 1.68, "RPBE": 1.43}, "vacancy's_formation_energy_with_no_guest_eV": {"r²SCAN": 2.91, "PBEsol": 3.19, "RPBE": 2.65}, "log10_of_the_hop's_rate_per_s": {"100 °C": {"r²SCAN": 0.7, "PBEsol": -1.2, "RPBE": 2.8, "spread": 4.0}, "400 °C": {"r²SCAN": 6.4, "PBEsol": 5.3, "RPBE": 7.6, "spread": 2.3}}, "in_r²SCAN": {"with_no_vacancy": {"distance_from_the_site_Å": 0.3, "neighbours": {"N": {"count": 1, "shortest_Å": 2.47, "mean_Å": 2.47}, "Ru": {"count": 3, "shortest_Å": 2.68, "mean_Å": 2.79}, "Ta": {"count": 5, "shortest_Å": 3.08, "mean_Å": 3.29}}, "charge_e": 0.47, "volume_Å³": 25.3, "moment_μB": 0.0}, "at_the_start": {"neighbours": {"N": {"count": 2, "shortest_Å": 2.58, "mean_Å": 2.6}, "Ru": {"count": 4, "shortest_Å": 2.63, "mean_Å": 2.98}, "Ta": {"count": 5, "shortest_Å": 3.09, "mean_Å": 3.33}}, "charge_e": 0.53, "volume_Å³": 25.8, "moment_μB": 0.0, "atoms_near": "N 0.78 2.27 0.95; N -0.88 -2.41 -0.53; Ru 0.29 0.50 -2.57; Ru -2.18 0.73 -1.46; N 2.86 0.00 0.37; Ta -2.54 -1.70 0.45; Ta 2.65 0.99 -1.49; Ru -1.14 3.02 -0.02; Ta -2.85 1.26 0.98; N -2.49 -0.50 2.15; Ru -1.79 -1.72 -2.26; Ta 0.20 -3.42 0.78; Ta 2.60 1.79 1.67"}, "at_the_top": {"neighbours": {"Ru": {"count": 3, "shortest_Å": 2.6, "mean_Å": 2.8}, "Ta": {"count": 3, "shortest_Å": 3.05, "mean_Å": 3.26}}, "charge_e": 0.42, "volume_Å³": 27.5, "moment_μB": 0.0, "atoms_near": "Ru 0.33 0.96 -2.40; Ru -2.13 1.15 -1.26; N -1.13 -2.46 0.74; N 2.81 0.41 0.58; N 0.79 2.62 1.21; Ta -2.69 -1.36 0.47; Ru -1.76 -1.22 -2.21; Ta 2.67 1.40 -1.28; N -2.49 -0.21 2.24; Ta -2.80 1.61 1.18; Ru -1.00 3.30 0.17"}, "moving_most_across_the_top": "N, 2.8 Å from the guest", "at_the_end": {"neighbours": {"Ru": {"count": 6, "shortest_Å": 2.65, "mean_Å": 2.94}, "Ta": {"count": 4, "shortest_Å": 3.09, "mean_Å": 3.34}}, "charge_e": 0.27, "volume_Å³": 25.0, "moment_μB": 0.0}, "jump_Å": 2.07, "neighbours_left_behind": 6, "other_atoms_that_moved_over_1_Å": ["N 1.5"], "band": [[0.0, 0.0], [0.0, 0.06], [0.2, 0.52], [0.4, 0.88], [0.9, 0.79], [1.8, 0.67], [1.8, 0.56], [2.0, 0.51], [2.1, 0.32]], "moved_with_spin": false, "rise_in_the_cell's_pressure_from_start_to_top_GPa": 1.32, "estimated_change_at_a_relaxed_volume_eV": {"barrier": -0.07}}, "notes_on_the_results": {"doubts": ["At the start, a host atom lies over 1 Å from its place in the hop of the host's own atom.", "At the end, a host atom lies over 1 Å from its place in the hop of the host's own atom."]}}, {"hop": 4, "cell": 3, "between_sites_of": "Ru", "no_barrier": "From both sites the guest relaxed to within 1 Å of one place, so it makes no hop between them.", "substitution_energy_eV": {"r²SCAN": 1.66, "PBEsol": 1.35, "RPBE": 1.6}, "binding_to_the_vacancy_eV": {"r²SCAN": 0.05, "PBEsol": 0.11, "RPBE": 0.12}, "barrier_of_the_host's_own_atom_eV": {"r²SCAN": 2.09, "PBEsol": 2.05, "RPBE": 1.98}, "vacancy's_formation_energy_with_no_guest_eV": {"r²SCAN": 0.49, "PBEsol": 0.74, "RPBE": 0.46}, "in_r²SCAN": {"with_no_vacancy": {"distance_from_the_site_Å": 0.2, "neighbours": {"Ru": {"count": 5, "shortest_Å": 2.78, "mean_Å": 2.97}, "Ta": {"count": 7, "shortest_Å": 2.85, "mean_Å": 3.07}}, "charge_e": -0.17, "volume_Å³": 21.3, "moment_μB": 0.0}, "at_the_start": {"neighbours": {"Ru": {"count": 4, "shortest_Å": 2.82, "mean_Å": 3.0}, "Ta": {"count": 7, "shortest_Å": 2.85, "mean_Å": 3.09}}, "charge_e": -0.19, "volume_Å³": 23.0, "moment_μB": 0.0, "atoms_near": "N 0.27 -2.54 -0.81; Ru -1.13 -1.52 -2.08; Ta 1.01 2.61 -0.54; Ta 0.50 -0.99 2.64; Ru -1.44 2.40 0.67; N 0.79 1.42 -2.38; Ta -2.15 0.17 1.92; Ta -1.38 1.62 -2.10; Ru 0.37 1.64 2.56; Ru -3.17 0.41 -0.63; Ta -1.57 -2.85 0.21; Ta 1.68 -1.91 -2.12; N 2.43 -1.47 1.71; N -0.38 -2.82 1.96; Ta 1.36 -3.07 0.87"}}}], "run_times": ["r²SCAN relaxations and elastic bands in our DFT code, for a hop into a vacancy, 4 runs (107 atoms): 36 to 71 s each on one H200.", "searches for lower electronic states, and single points in r²SCAN, PBEsol and RPBE, in our DFT code, 6 runs (107 to 108 atoms): 45 to 153 s each on one H200.", "a search for paths on the learned potential PET-MAD-S 1.6, 4 runs (107 atoms): 46 to 742 s each on 4 vCPUs (AMD EPYC).", "r²SCAN relaxations and elastic bands in our DFT code, for a hop into a vacancy, 4 runs (107 atoms): 22 to 88 s each on one H100.", "searches for lower electronic states, and single points in r²SCAN, PBEsol and RPBE, in our DFT code, 9 runs (107 to 108 atoms): 47 to 143 s each on one H100.", "r²SCAN relaxations in our DFT code, of a guest on the host's site, 4 runs (108 atoms): 287 to 614 s each on 8 vCPUs (AMD EPYC 9755).", "r²SCAN relaxation of an element's crystal in our DFT code, 3 runs (1 to 2 atoms): 11 to 18 s each on 8 vCPUs (AMD EPYC).", "PBEsol relaxation of an element's crystal in our DFT code, 3 runs (1 to 2 atoms): 8 to 12 s each on 8 vCPUs (AMD EPYC).", "RPBE relaxation of an element's crystal in our DFT code, 3 runs (1 to 2 atoms): 8 to 13 s each on 8 vCPUs (AMD EPYC)."]}